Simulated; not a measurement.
{"formula": "YbGa", "space_group": "Pm-3m", "property": "Raman spectrum", "method": {"name": "harmonic modes at Γ, from force constants by perturbation theory in r²SCAN", "program": "The DFT code, with our own scripts for the modes and their symmetries", "known_error": "In our tests on 8 metals, half of 23 measured Raman lines were met within 2.1%, but three were 13 to 15% off."}, "notes": ["The k-points can move a metal's low modes far: in our tests a denser mesh raised one by half in one metal, and made a large imaginary one real in another.", "The values leave out spin–orbit coupling.", "The remaining notes are on the crystal's structure and ground state.", "A real form can lie above another if it is made at high pressure or temperature. DFT can also misrank two forms, as r²SCAN puts rutile above anatase, and hcp Co above bcc.", "r²SCAN binds trivalent Yb too weakly, by about 0.6 eV for each Yb atom beyond its usual error, and divalent YbCl₂ by 0.4, in our tests against measurement. It also puts Yb's filled 4f levels too high, which narrows the gap of a compound of divalent Yb or closes it."], "caution": "The crystal's structure or ground state is in some doubt; see the notes after the results.", "structure": {"cell": {"a": 3.561}, "sites": [["Yb", "1a", 0, 0, 0], ["Ga", "1b", 0.5, 0.5, 0.5]], "relaxed_in": "r²SCAN", "starting_structure": "a measured one from the Crystallography Open Database"}, "values": {"lines_allowed_by_symmetry": 0, "strongest_line_cm-1": null, "strongest_line_percent_of_area": null, "strongest_line_efficiency_1e-9_per_cm_per_sr": 0, "total_efficiency_1e-9_per_cm_per_sr": 0, "lines": [], "optical_modes_by_where_symmetry_allows_them": {"infrared": "T1u"}}, "ground_state": {"method": "r²SCAN", "program": "dft", "energy_above_hull_meV_per_atom": 10, "magnetic_order": "none"}, "notes_on_the_results": {"notes": ["There is no first-order Raman line. Weaker scattering by pairs of phonons isn't calculated.", "A separate calculation of its harmonic spectrum, by frozen waves, found no imaginary mode at its own wavevectors.", "The remaining notes are on the crystal's structure and ground state.", "The crystal's relaxation began in space group P4/mmm with 2 atoms in the primitive cell, and ended within 0.03 Å of the higher symmetry of space group Pm-3m.", "The crystal lies 10 meV per atom above another structure of this formula, one built by analogy with a form of CaIn, in space group I4/mmm.", "Spin–orbit coupling takes the ground state's density of states at the Fermi level from 0.82 to 1.77 per eV per atom. So large a change may come from a sharp peak, and is then unreliable."]}, "run_times": {"this_property": ["r²SCAN DFPT Γ-point phonons with their ground state (2 atoms, 4,212 k-points): 2.5 min on 16 vCPUs (Intel Xeon)."]}}